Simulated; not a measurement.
{"formula": "AgIn0.1Ga0.9Te2", "space_group": "I-42d", "property": "random alloy", "of": {"alloy": "AgIn1-xGaxTe2", "x": 0.9}, "method": {"name": "r²SCAN+rVV10 on a special quasirandom cell of 80 atoms, at 0 K and without the entropy of mixing; the gap is HSE06's without spin–orbit coupling, self-consistent on one k-point, plus what a dense mesh adds in the end members, and with degenerate band edges averaged", "program": "The DFT code, and icet 4.0 for the arrangement", "known_error": "In our tests on 14 alloys of tetrahedral semiconductors, the gap (with spin–orbit coupling, where that was calculated) was on average 0.2 eV narrower than the measured one (mostly at low temperature); and six alloys' interaction parameters lay on average 0.03 eV from those fitted to phase diagrams, usually above."}, "notes": ["The gap with spin–orbit coupling is HSE06's, less the 0.18 eV that the coupling takes from the end members' gaps in r²SCAN+rVV10, in proportion.", "In our tests two codes' mixing energies differed by up to 1.3 meV per atom, which here would be 0.06 eV in the interaction parameter.", "The cell holds only 2 In atoms, so it is a rough stand-in for a random alloy, above all for the bowing.", "The distances are means over each shared site's 4 nearest atoms.", "The formation energy is relative to fcc Ag, α-Ga, fcc In and trigonal Te."], "values": {"band_gap_eV": 1.21, "band_gap_with_spin_orbit_eV": 1.03, "gap_type": "direct", "valence_top_at": "Γ", "conduction_bottom_at": "Γ", "bowing_at_this_x_eV": 0.11, "end_members_gaps_in_this_structure_eV": {"AgInTe2": 0.99, "AgGaTe2": 1.25}, "mixing_energy_meV_per_atom": 1.2, "interaction_parameter_eV_per_shared_site": 0.052, "formation_energy_eV_per_atom": -0.303, "density_g_per_cm3": 5.96, "volume_Å3_per_atom": 30.47, "volume_above_vegards_law_percent": 0.0, "mean_nearest_neighbour_distances_Å": {"In–Te": 2.79, "Ga–Te": 2.63}}, "structure": {"cell": {"a": 6.34, "c": 12.127}, "sites": [["Ag", "4a", 0, 0, 0], [{"In": 0.1, "Ga": 0.9}, "4b", 0, 0, 0.5], ["Te", "8d", 0.2661, 0.25, 0.125]], "relaxed_in": "r²SCAN+rVV10", "starting_structure": "one between the relaxed AgInTe2 and AgGaTe2, both begun in the structure of AgInTe2, which is a measured one from the Crystallography Open Database"}, "ground_state": {"method": "r²SCAN+rVV10", "program": "dft", "energy_above_hull_meV_per_atom": 1}, "notes_on_the_results": {"notes": ["The structure is the supercell's average, in AgInTe2's symmetry, and the atoms lie up to 0.17 Å from its sites. A learned potential took the relaxation's first steps, and DFT finished it."]}, "run_times": {"this_property": ["r²SCAN+rVV10 single point, 4 runs (8 atoms): from 6 s (32 k-points, spin-polarised) to 13 s (128 k-points) on 4 vCPUs, summing to 37 s.", "r²SCAN+rVV10 relaxation (8 atoms, 75 k-points, 4 steps): 10 s on 4 vCPUs (AMD EPYC 9R45).", "r²SCAN+rVV10 single point with band energies, 2 runs (8 atoms, 5×5×5 k-mesh): 11 s (bands at 3 k-points) and 65 s (bands at 61 k-points) on 4 vCPUs.", "r²SCAN+rVV10+SOC single point with band energies, 2 runs (8 atoms, 75 k-points): 10 s (bands at 9 k-points) and 49 s (with a search for the band edges over many further k-points) on 16 vCPUs.", "The learned potential PET-MAD, first guess at the structure, which DFT may not use (8 atoms): 14 s on 4 vCPUs (AMD EPYC).", "r²SCAN+rVV10 single point, 5 runs (8 atoms): from 9 s (147 k-points) to 17 s (80 k-points) on 4 vCPUs (AMD EPYC), summing to 66 s.", "r²SCAN+rVV10 relaxation (8 atoms, 75 k-points, 5 steps): 14 s on 4 vCPUs (AMD EPYC).", "r²SCAN+rVV10 relaxation (80 atoms, 2×2×2 k-mesh, 4 steps): 1.8 min on 16 vCPUs (AMD EPYC).", "r²SCAN+rVV10 single point with band energies, 4 runs (8 atoms): from 7 s (10 k-points, bands at 2 k-points) to 22 s (5×5×5 k-mesh, bands at 61 k-points) on 4 vCPUs (AMD EPYC), summing to 45 s.", "r²SCAN+rVV10 single point with band energies (80 atoms, 1 k-point, bands at 1 k-point): 28 s on 16 vCPUs (AMD EPYC).", "The learned potential PET-MAD, relaxations of the shaken end members, with the choice of their supercell (80 atoms): 46 s on 4 vCPUs (AMD EPYC).", "HSE06 single point with band energies, 4 runs (8 atoms, bands at 2 k-points): from 20 s (75 k-points) to 22 s (10 k-points) on 16 vCPUs (AMD EPYC), summing to 85 s.", "icet and the learned potential PET-MAD, search for a special quasirandom structure, and its relaxation to start DFT from (80 atoms): 44 s on 4 vCPUs (AMD EPYC).", "r²SCAN+rVV10+SOC single point with band energies, 2 runs (8 atoms, 10 k-points, bands at 2 k-points): 21 to 22 s each on 4 vCPUs (AMD EPYC).", "HSE06 single point with unfolded bands (80 atoms, 1 k-point, bands at 1 k-point): 19 min on 32 vCPUs (Intel Xeon).", "Together these used 12 vCPU-hours.", "Of these, the runs added for a random alloy's supercell (methods run: r²SCAN+rVV10, a learned potential, HSE06, r²SCAN+rVV10+SOC) used 11 vCPU-hours.", "A calculation may also rest on runs that weren't added for it.", "Its runs, timed or not, include those on its pure end members."]}}